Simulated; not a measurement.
{"formula": "SrCuScSe2S", "space_group": "Cmcm", "property": "point defect", "of": {"defect": "Sr vacancy"}, "method": {"name": "HSE06 supercell at one k-point, with the atoms held where r²SCAN left them after a search in PBEsol, and corrected for its size", "program": "VASP 6.6.1, with our DFT code for the band gap and the permittivities, and pydefect 0.10.1 for the correction", "known_error": "This sort of defect wasn't checked systematically, but donors' levels deeper than 0.1 eV were 0.3 eV from measured ones on average, and anion vacancies' 0.5 eV; it binds localised holes less deeply than our study in r²SCAN, by up to 2 eV in the widest gaps."}, "notes": ["Charges from +2 to −2 were calculated, in a supercell of 60 atoms whose images lie 9.9 Å apart. There, at one mean-value k-point, away from Γ, VASP relaxed 19 defect structures with PBEsol, and then, with r²SCAN, the best at each charge that the defect held. A relaxation stops, often at its first step in the second functional, once it is predicted to gain under 4 meV more in the first or 8 meV in the second, and that gain is counted. One that runs out of steps may have up to 50 meV left. The size correction (after Kumagai and Oba) uses a static permittivity of 14 to 21 by axis.", "At a charge of 0 or above, the vacancy's holes can bond the anions around it in many ways. So further starting structures brought those anions together, or moved one towards the empty site. The most promising new structures, if any, were also relaxed in r²SCAN, and count where it finds them clearly lower. A still lower one isn't ruled out.", "A shallow level's depth isn't the hybrid's own, since the model takes its mass and permittivity from the study in r²SCAN.", "The remaining notes are on the crystal's structure and ground state.", "r²SCAN puts Cu's and Ag's filled d levels too high, so such a compound's gap is typically 0.6 to 1.1 eV too narrow, and can close."], "values": {"host_band_gap_eV": 1.62, "stable_charges": [0, -1, -2], "further_charges_may_be_stable": true, "transition_levels": [{"charges": "0/-1", "above_valence_band_eV": null, "below_conduction_band_eV": null}, {"charges": "-1/-2", "above_valence_band_eV": 0.09, "below_conduction_band_eV": 1.52, "kind": "shallow acceptor"}]}, "structure": {"cell": {"a": 3.935, "b": 13.292, "c": 9.914}, "sites": [["Sr", "4c", 0, 0.2606, 0.25], ["Cu", "4c", 0, 0.5253, 0.25], ["Sc", "4a", 0, 0, 0], ["Se", "8f", 0, 0.3635, 0.5564], ["S", "4c", 0, 0.9319, 0.25]], "relaxed_in": "r²SCAN", "starting_structure": "a calculated one from the Open Quantum Materials Database"}, "ground_state": {"method": "r²SCAN", "program": "our DFT code", "energy_above_hull_meV_per_atom": 0, "magnetic_order": "none"}, "notes_on_the_results": {"notes": ["VASP then ran HSE06 on two of the defect's structures and on the perfect cell, with the atoms held. Those are the states that were stable in r²SCAN or might become so, and the hybrid hasn't tested any other charge. The valence-band top is the perfect cell's highest level, moved by r²SCAN's step from its k-point to the true top, and the gap of 1.6 eV is HSE06's by our DFT code.", "As the Fermi level rises through the gap, the defect's charge goes from 0 to −1, then −2. (0/−1) isn't settled: at a charge of 0, its hole might trap itself in so polar a crystal, and no distortion that would trap it was calculated. (−1/−2) is shallow: no deeper state of its hole was found, and a hydrogen-like model with a calculated band mass of 0.54 free-electron masses binds it by roughly 0.094 eV. It isn't known whether the defect can turn positive.", "Counting from the valence-band top, the study from r²SCAN's energies, in the same gap, has (0/−1) not settled; (−1/−2) at 0.15 eV. That study's energy at a charge of −1 isn't plain r²SCAN's, whose self-interaction tends to spread a carrier. The trapped hole's energy is taken from its orbital, as calculated in the same structure without that carrier.", "At a charge of −2, its 2 nearest S (at first 3.01 Å away) move about 0.05 Å outwards, its 6 nearest Se (at first 3.21 to 3.33 Å away) move about 0.05 Å outwards, and its nearest Cu (at first 3.52 Å away) moves by under 0.05 Å on average."]}, "run_times": {"this_property": ["Our DFT code, r²SCAN single point (12 atoms, 48 k-points): 14 s on 4 vCPUs (Intel Xeon).", "Our DFT code, HSE06 single point with band energies (12 atoms, 81 k-points, bands at 1 k-point): 94 s on 16 vCPUs (AMD EPYC).", "Our DFT code, r²SCAN single point with band energies (12 atoms, 96 k-points, bands at 4 k-points): 33 s on 4 vCPUs (Intel Xeon).", "Our DFT code, r²SCAN DFPT Γ-point phonons, permittivity and Born charges with their ground state (12 atoms, 96 k-points, further k-points of its own for the field's response): 53 s on 16 vCPUs (AMD EPYC).", "pydefect, finite-size charge corrections, 14 runs: 2 to 5 s each on 4 vCPUs (AMD EPYC), summing to 40 s.", "Its runs, timed or not, include those on the perfect crystal, and the semilocal search for the defect's structures."]}}